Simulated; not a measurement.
{"formula": "Na2LiGdBr6", "space_group": "R3", "property": "band gap", "method": {"name": "HSE06, without phonons or spin–orbit coupling", "program": "dft", "known_error": "In our tests on ten ionic halides to which it gave 4 to 6 eV, HSE06 was 1.1 to 2.6 eV narrower than the measured band gap."}, "notes": ["The least direct gap is taken within one spin.", "HSE06 with spin–orbit coupling isn't set up here for magnets.", "Coordinates of k are in the reciprocal axes of the conventional cell.", "The remaining notes are on the crystal's structure and ground state.", "r²SCAN+rVV10 can choose the wrong magnetic order, or give one to a crystal that really has none."], "caution": "The crystal's structure or ground state is in some doubt; see the notes after the results.", "structure": {"cell": {"a": 7.176, "c": 19.301}, "sites": [["Na", "3a", 0, 0, 0], ["Na", "3a", 0, 0, 0.496], ["Li", "3a", 0, 0, 0.1995], ["Gd", "3a", 0, 0, 0.6924], ["Br", "9b", 0.0345, 0.6924, 0.2683], ["Br", "9b", 0.0411, 0.3471, 0.771]], "relaxed_in": "r²SCAN+rVV10", "starting_structure": "a calculated one, made by putting other elements into a structure from the Materials Project or the Crystallography Open Database and relaxing it with the learned potential PET-OMat"}, "values": {"band_gap_eV": 5.3, "gap_type": "indirect", "valence_top_at": "Γ", "conduction_bottom_at": "zone-boundary point k = (0, 0.5, 1)", "least_direct_gap_eV": 5.48, "least_direct_gap_at": "Γ", "band_gap_with_spin_orbit_eV": null}, "ground_state": {"method": "r²SCAN+rVV10", "program": "dft", "energy_above_hull_meV_per_atom": 23, "band_gap_eV": 3.44, "magnetic_order": "ferromagnetic", "kind_of_order_is_decided_in_this_method": false}, "notes_on_the_results": {"notes": ["Both edges belong to the majority spin.", "The remaining notes are on the crystal's structure and ground state.", "The magnetic order is undecided, since the lowest states are too close to rank with confidence. The spins lie 7.2 Å or more apart and hardly couple, so they would be paramagnetic at all but the lowest temperatures.", "The gap depends on the order: in r²SCAN+rVV10 and on the same k-points, another state, with opposed spins and no net moment, has a gap that is 0.05 eV wider."]}, "run_times": {"this_property": ["HSE06 single point with band energies (10 atoms, 25 k-points, bands at 3 k-points, spin-polarised): 49 s on 16 vCPUs (Intel Xeon)."]}}